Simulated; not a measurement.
{"formula": "LaSb2P", "space_group": "Pm", "property": "optical response and colour of a metal", "method": {"name": "r²SCAN+rVV10", "program": "dft", "known_error": "In our tests on 21 metals, its reflectance near 633 nm missed the measured one by 4 percentage points in the median, but by 19 to 28 in copper, TiN and AuAl₂, and in an earlier test by 38 in VN."}, "notes": ["The spectrum is that of independent particles, without local fields or spin–orbit coupling. The free electrons' damping isn't calculated, but taken as 0.1 eV. The transitions between bands are smeared by 0.1 eV, and their lifetimes, which would smooth peaks and dips, are left out.", "r²SCAN+rVV10 misplaces the f levels of La, so the transitions from or to them are unreliable."], "caution": "Some of these results are doubtful; see the notes after them.", "values": {"unscreened_plasma_energy_of_free_electrons_eV": null, "polarisation_of_plasmon_and_onset": "none, as they are those of the mean ε", "lowest_plasmon_eV": null, "interband_onset_eV": null, "reflectance_percent": {"450 nm": 48, "550 nm": 52, "633 nm": 57, "650 nm": 57}, "permittivity_at_633_nm": {"ε1": 1.9, "ε2": 19}, "interband_ε2": {"0.5 eV": 60, "0.75 eV": 47, "1 eV": 33, "1.25 eV": 25, "1.5 eV": 24, "2 eV": 18, "3 eV": 16, "5 eV": 9.8}, "colour_CIELAB": {"L*": 78, "a*": 2, "b*": 4, "C*": 5}, "sunlight_absorbed_by_an_opaque_piece_percent": 45, "daylight_through_a_10_nm_film_percent": 24, "width_of_hyperbolic_range_eV": 0.0, "absorption_of_a_small_sphere_in_water_um2_per_um3": {"400 to 700 nm": 14, "700 to 1350 nm": 3.0}, "mean_interband_ε2_from_800_to_2500_nm": 36}, "structure": {"cell": {"a": 4.311, "b": 4.329, "c": 6.275, "beta": 109.99}, "sites": [["La", "1a", 0, 0, 0], ["Sb", "1a", 0.2962, 0, 0.5638], ["Sb", "1b", 0.8275, 0.5, 0.5101], ["P", "1b", 0.5514, 0.5, 0.0885]], "relaxed_in": "r²SCAN+rVV10", "starting_structure": "a calculated one from the Alexandria database"}, "ground_state": {"method": "r²SCAN+rVV10", "program": "dft", "energy_above_hull_meV_per_atom": 61, "magnetic_order": "none"}, "notes_on_the_results": {"notes": ["A reflectance is a flat surface's at normal incidence, and the colour is that of its mirror reflection in daylight. They and ε are means over polarisations. The film is free-standing, and the sunlight is AM1.5G. The sphere is far smaller than the wavelength, and a value for a range is a mean over photon energy.", "The crystal is so anisotropic that the film is calculated from the whole tensor of ε, and not from its mean. The film's value is the daylight that passes through flat grains which are much wider than the wavelength, averaged over all their orientations, for unpolarised light that falls face on. A single crystal 10 nm thick would pass 21 to 28%, depending on its orientation. A film whose grains are far smaller than its thickness would pass 25%, by Bruggeman's effective medium. We haven't tested either model of the grains against a measured film, and grains of a size between them can give a value outside both.", "In this method it is a semimetal, whose few free carriers depend on how the Fermi level is smeared. Their plasma energy comes out about 0.6 eV (0.9 along b, 0.6 at 4° from a and 0.2 nearly perpendicular to the ab plane), which is too rough to count as a value, and the plasmon gets none either.", "Up to 8 eV, the mean ε₂ of the transitions between bands has a local peak of 64 at 0.4 eV. It is already over 1 at 0.3 eV, the lowest energy that is looked at, so no onset is given.", "At 633 nm, by axis, ε is −9.0 + 16i along b, −4.7 + 29i at 3° from a and 19 + 12i nearly perpendicular to the ab plane. Depending on the polarisation, the reflectance runs from 44 to 63%, a contrast of 19 points.", "The absorption of a small sphere of it in water has no strong, clear peak between 0.5 and 5 eV, but rises to 54 μm² per μm³ by 5 eV. The sphere's plasmon needs ε₁ near −3.5 and a small ε₂.", "From 0.71 eV to 2.80 eV, ε₁ is negative for one polarisation and positive for another, and that is the widest of several such stretches. But to count as hyperbolic it has to be larger in size than ε₂ in both, and no such range is 0.05 eV wide. Within that stretch it comes nearest at 1.92 eV, where ε is −9.7 + 17i along b and 19 + 12i nearly perpendicular to the ab plane.", "The remaining notes are on the crystal's structure and ground state.", "The ground state's bands, in r²SCAN+rVV10, touch or overlap only slightly, and that functional can close a real gap."]}, "run_times": {"this_property": ["r²SCAN+rVV10 single point with independent-particle optics (4 atoms, 270 k-points, 135-point k-mesh for the optics, 66 bands, k·p interpolation between the k-points): 34 s on 4 vCPUs (AMD EPYC)."]}}